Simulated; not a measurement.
{"formula": "CaCrF5", "space_group": "Immm", "property": "effective masses", "method": {"name": "r²SCAN+U without spin–orbit coupling or phonons, as the bare bands' conductivity masses, averaged over each edge's carriers at 300 K", "program": "The DFT code and BoltzTraP2 26.3.1"}, "notes": ["A carrier's mass is the harmonic mean over directions.", "The distance to the next band is the least at one k-point, among the states within 0.1 eV of the edge.", "The masses are averaged over magnetic domains.", "The moments are held in their order, which a real crystal may have lost at 300 K. Another order, even of nearly the same energy, can halve or double a heavy mass.", "Values are capped at 50 mₑ. A heavier mass is only rough, and the interpolation's noise can make it far too light.", "These masses can depend strongly on the U, and with the same U two codes differed by a quarter in one of our tests. Real carriers in such a crystal may hop as small polarons, which are left out.", "The remaining notes are on the crystal's structure and ground state.", "In our tests on five chlorides and bromides, the gap in r²SCAN with a U was up to 1.5 eV too narrow. We have tested no fluoride, whose gap may be several eV too narrow.", "r²SCAN+U can choose the wrong magnetic order, or give one to a crystal that really has none."], "caution": "Some of these results are doubtful; see the notes after them.", "structure": {"cell": {"a": 3.827, "b": 6.511, "c": 8.138}, "sites": [["Ca", "2a", 0, 0, 0], ["Cr", "2c", 0.5, 0.5, 0], ["F", "2d", 0.5, 0, 0.5], ["F", "4h", 0, 0.2949, 0.5], ["F", "4i", 0, 0, 0.2687]], "relaxed_in": "r²SCAN+U (U = 1 eV on Cr)", "starting_structure": "a calculated one from the Alexandria database"}, "values": {"electron_mass_mₑ": 1.6, "electron_masses_by_direction_mₑ": {"along a": 0.56, "along b": 7.9, "along c": "over 50"}, "electron_density_of_states_mass_mₑ": 5.6, "effective_density_of_conduction_states_at_300_K_per_cm3": 3.4e+20, "distance_to_the_next_conduction_band_of_its_spin_eV": 0.65, "hole_mass_mₑ": 40, "hole_masses_by_direction_mₑ": {"along c": 29, "along b": 34, "along a": "over 50"}, "hole_density_of_states_mass_mₑ": 21, "effective_density_of_valence_states_at_300_K_per_cm3": 2.4e+21, "distance_to_the_next_valence_band_of_its_spin_eV": 0.03}, "ground_state": {"method": "r²SCAN+U", "program": "dft", "energy_above_hull_meV_per_atom": 23, "magnetic_order": "antiferromagnetic"}, "notes_on_the_results": {"notes": ["Electrons: 0.56 mₑ along a, 7.93 along b and 120 along c, with a harmonic mean of 1.56. Their density-of-states mass, with all bands and valleys, is 5.64 mₑ. At the edge's own wavevector, the next band of its spin lies 0.74 eV higher. Among the states within 0.1 eV of the edge, that vertical distance falls to about 0.65 eV.", "Holes: 28.8 mₑ along c, 34.1 along b and 93 along a, with a harmonic mean of 40.1. Their density-of-states mass, with all bands and valleys, is 20.6 mₑ. At the edge's own wavevector, the next band of its spin lies 0.13 eV lower. Among the states within 0.1 eV of the edge, that vertical distance falls to about 0.03 eV.", "The magnetic cell is twice as large as the crystal's primitive cell. That folds the bands, so the next band can be the same one, brought from another wavevector.", "The remaining notes are on the crystal's structure and ground state.", "Another structure of this formula, a measured one (COD 1525475) in space group C2/c, lies 16 meV per atom below the crystal."], "on_the_method": {"known_error": "We have no test on magnets or on bands as narrow as its holes', whose masses depend strongly on the functional and the U, and whose real carriers often hop as small polarons."}}, "run_times": {"this_property": ["r²SCAN+U single point with band energies, 5 runs (14 atoms, 180 k-points, spin-polarised): from 16 s (bands at 78 k-points) to 47 s (bands at 320 k-points) on 16 vCPUs, summing to 2.9 min.", "BoltzTraP2, band interpolation and Boltzmann transport (14 atoms, 8 bands, 596 irreducible k-points): 7 s on 4 vCPUs (AMD EPYC).", "Together these used 46 vCPU-minutes."]}}